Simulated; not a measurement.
{"material": "amorphous Ge₄₇Sb₂₁Te₃₂", "family": "selector and phase-change alloys", "design": {"base": "Ge", "second": "Te", "second_percent": 32, "third": "Sb", "third_percent": 21, "fourth": null, "fourth_percent": 0}, "nominal_atomic_percent": {"Ge": 47.0, "Sb": 21.0, "Te": 32.0}, "method": "One cell of this glass, which learned potentials quenched from the melt and DFT then relaxed. One cell's values scatter about the glass's. The melts were cooled under a load, which was chosen to bring six trial glasses near their measured densities. So fast a quench leaves more disorder than a real glass has, and the composition may really crystallise or unmix. VASP then calculated the cells in r²SCAN+rVV10 at one k-point, without spin. A cell counts as relaxed if no force is over 0.15 eV/Å. A learned potential proposes how the ions follow a strain or a field, and directions in which it slides are pinned. That can leave one cell's modulus a fifth too high. The moduli are Voigt's averages, an upper bound. Neighbours are counted within 0.4 Å of the sum of their covalent radii but not across four-membered rings, and their means are over the atoms. The mean bond length averages each kind of bond's median. The formation energy is from the elements' crystals and molecules, whose runs had their own cutoff and k-meshes, with no correction. The electrons' responses are plain r²SCAN's. The spectrum is of independent electrons on a finer mesh, with the empty bands raised by HSE06's shift. Tauc's line is fitted where α is 100,000 to 400,000 per cm. The index is at 1550 nm, from that spectrum alone. The index leaves out the defects' absorption, below the Tauc gap or under 0.25 eV in r²SCAN. A nearly gapless cell's index can be a fifth from the others'.", "check_against_measurements": {"summary": "Against measurements on chalcogenide films and glasses, this method's mean error, and its root-mean-square error in a change, were: density 3% low and 4% (32 cases, and 1 with no value); Young's modulus 14% low and 20% (32 cases); index 7% high and 11% (18 cases); dielectric constant κ 4% high and 24% (8 cases, and 2 with no value); Tauc gap 22% low and 29% (27 cases). Over amorphous materials of all sorts, they were 1% high and 2% for 50 bond lengths, and 1% high and 13% for 53 coordination numbers. Between like materials the Tauc gap did no better than predicting no change. There were too few cases to judge dielectric constant κ. No formation energy or thermal conductivity was compared.", "properties": {"density": {"bar": "met", "least_change_taken_as_resolved": "10%"}, "Young's modulus": {"bar": "missed, with an error in a change of 20%, against a bar of 13% and 44% for predicting no change", "least_change_taken_as_resolved": "22%"}, "refractive index": {"bar": "missed, with an error in a change of 11%, against a bar of 3.5% and 22% for predicting no change", "least_change_taken_as_resolved": "13%"}, "mean bond length": {"bar": "missed, with an error in a change of 2.7% among films, against a bar of 2% and 22% for predicting no change", "least_change_taken_as_resolved": "4%"}, "mean coordination number": {"bar": "missed, with an error in a change of 13% (15% among films), against a bar of 10% and 69% for predicting no change", "least_change_taken_as_resolved": "17%"}}, "failed": {"Tauc gap, between like materials": "an error in a change of 29%, against a bar of 9% and 24% for predicting no change"}}, "atoms_in_the_cell": {"Ge": 46, "Sb": 20, "Te": 31}, "density_g_per_cm3": 5.556, "youngs_modulus_gpa": 38.649, "mean_coordination": 3.175, "mean_bond_length_angstrom": 2.661, "formation_energy_ev_per_atom": 0.087, "refractive_index": 4.772, "tauc_gap_ev": 0.466, "bulk_modulus_gpa": 26.754, "shear_modulus_gpa": 15.346, "hse06_gap_between_levels_at_gamma_ev": 0.509, "failures": ["It gave no response to a field. The electrons didn't reach self-consistency."], "structure_from_the_learned_potential": {"cubic_cell_side_angstrom": 14.214, "positions_angstrom": {"Ge": [[10.073, 13.57, 0.725], [2.937, 13.277, 3.605], [6.233, 4.141, 5.329], [1.156, 12.974, 1.971], [9.182, 4.807, 2.407], [1.201, 4.919, 2.096], [7.179, 1.822, 1.686], [8.811, 6.701, 3.915], [13.371, 11.093, 9.814], [11.403, 3.256, 8.58], [2.477, 10.477, 7.263], [11.419, 1.052, 13.855], [9.346, 9.572, 11.685], [6.954, 3.891, 2.95], [6.377, 8.14, 9.854], [6.231, 14.152, 4.737], [8.649, 13.918, 4.462], [5.687, 11.822, 5.522], [12.623, 7.636, 2.264], [3.428, 5.51, 12.958], [9.728, 1.095, 6.124], [4.756, 7.574, 3.118], [1.283, 10.527, 1.38], [12.9, 7.034, 9.973], [7.429, 10.138, 4.838], [9.257, 0.861, 2.453], [3.751, 1.414, 7.349], [11.791, 10.44, 11.684], [1.036, 7.167, 8.92], [10.656, 2.873, 2.84], [3.368, 9.018, 1.594], [11.771, 0.728, 9.248], [12.131, 6.648, 6.319], [7.107, 8.343, 3.108], [5.993, 1.838, 6.344], [8.013, 1.585, 7.731], [12.583, 1.983, 1.585], [5.916, 0.761, 10.299], [2.31, 0.233, 5.686], [13.028, 11.538, 13.553], [0.917, 10.156, 13.138], [0.369, 3.382, 10.548], [3.803, 4.588, 5.202], [12.377, 10.105, 7.759], [2.945, 3.73, 7.342], [7.111, 8.52, 0.618]], "Sb": [[7.027, 6.305, 13.295], [2.956, 3.149, 3.122], [5.06, 0.18, 2.276], [7.455, 2.698, 13.423], [3.508, 14.153, 9.578], [10.281, 11.673, 7.259], [1.816, 0.233, 14.062], [9.73, 11.47, 4.457], [13.474, 14.007, 12.775], [14.108, 13.755, 9.955], [8.177, 5.848, 6.355], [11.868, 13.973, 6.77], [9.922, 2.179, 11.978], [8.045, 12.435, 13.596], [7.76, 13.548, 9.04], [13.143, 13.928, 3.081], [11.742, 11.744, 1.709], [5.513, 3.46, 10.754], [9.94, 13.747, 10.865], [5.055, 9.929, 13.88]], "Te": [[9.569, 5.243, 14.119], [10.892, 8.218, 4.374], [2.721, 12.204, 12.693], [1.496, 9.859, 9.899], [6.476, 11.956, 1.78], [12.571, 8.052, 12.373], [2.971, 2.289, 11.268], [1.2, 5.721, 11.512], [5.935, 0.268, 12.876], [8.722, 3.601, 9.149], [4.865, 11.644, 8.02], [11.98, 4.672, 10.798], [7.18, 8.494, 6.903], [0.428, 4.172, 7.912], [1.839, 7.024, 0.53], [7.104, 10.581, 10.746], [8.651, 7.031, 11.042], [10.879, 8.047, 8.527], [0.834, 12.623, 6.867], [10.878, 3.309, 5.388], [14.048, 9.687, 3.341], [14.118, 8.486, 6.549], [4.703, 5.14, 8.644], [0.004, 3.493, 0.229], [3.197, 7.092, 5.136], [5.104, 5.32, 1.685], [4.396, 7.866, 11.931], [0.762, 2.087, 4.671], [3.607, 10.856, 4.284], [13.504, 5.534, 3.754], [9.398, 9.628, 0.147]]}}, "structure_relaxed_by_dft": {"cubic_cell_side_angstrom": 14.274, "positions_angstrom": {"Ge": [[10.096, 13.75, 0.62], [2.89, 13.773, 3.731], [6.21, 4.106, 5.3], [1.17, 13.165, 2.063], [9.158, 4.815, 2.397], [1.266, 5.008, 2.1], [7.132, 1.797, 1.808], [8.829, 6.696, 3.939], [13.52, 11.041, 9.848], [11.512, 3.202, 8.619], [2.47, 10.52, 7.313], [11.471, 1.184, 13.831], [9.469, 9.607, 11.797], [6.905, 3.939, 2.936], [6.48, 8.157, 9.896], [6.375, 14.108, 4.773], [8.789, 13.909, 4.473], [5.678, 11.859, 5.619], [12.587, 7.763, 2.244], [3.509, 5.653, 12.994], [9.786, 1.091, 6.145], [4.749, 7.582, 3.077], [1.311, 10.7, 1.51], [12.92, 7.003, 9.972], [7.394, 10.117, 4.932], [9.273, 0.862, 2.45], [3.744, 1.423, 7.34], [11.936, 10.367, 11.722], [1.015, 7.118, 8.918], [10.665, 2.893, 2.796], [3.401, 9.132, 1.585], [11.905, 0.71, 9.353], [12.407, 6.507, 6.329], [7.109, 8.346, 3.138], [6.003, 1.78, 6.298], [8.017, 1.576, 7.718], [12.654, 2.096, 1.513], [5.988, 0.704, 10.277], [2.044, 0.352, 5.846], [13.023, 11.608, 13.604], [0.908, 10.256, 13.34], [0.465, 3.412, 10.756], [3.762, 4.528, 5.199], [12.551, 10.086, 7.742], [3.014, 3.755, 7.437], [7.164, 8.559, 0.588]], "Sb": [[7.111, 6.291, 13.35], [2.816, 2.974, 3.212], [5.254, 14.206, 2.302], [7.292, 2.536, 13.54], [3.5, 14.256, 9.599], [10.463, 11.733, 7.306], [1.717, 0.285, 14.136], [9.762, 11.417, 4.55], [13.483, 14.1, 12.77], [14.256, 13.731, 9.957], [8.127, 5.798, 6.349], [11.96, 14.104, 6.833], [9.802, 2.254, 12.031], [8.158, 12.494, 13.576], [7.848, 13.556, 9.006], [13.123, 14.056, 3.027], [11.677, 11.876, 1.652], [5.684, 3.435, 10.822], [9.982, 13.856, 10.895], [5.14, 10.068, 13.944]], "Te": [[9.666, 5.391, 14.227], [10.967, 8.147, 4.5], [2.573, 12.305, 12.697], [1.563, 9.753, 10.003], [6.849, 11.851, 1.783], [12.611, 7.955, 12.431], [3.118, 2.305, 11.401], [1.24, 5.827, 11.618], [5.911, 0.111, 12.903], [8.777, 3.621, 9.085], [4.863, 11.675, 8.135], [12.042, 4.633, 10.846], [6.858, 8.364, 6.898], [0.476, 4.052, 8.061], [1.908, 7.186, 0.471], [7.267, 10.591, 10.731], [8.785, 7.095, 11.084], [10.956, 8.071, 8.508], [0.717, 12.58, 6.983], [10.824, 3.343, 5.343], [13.912, 9.93, 3.334], [0.043, 8.437, 6.543], [4.859, 5.126, 8.699], [14.154, 3.786, 0.161], [3.101, 7.036, 5.003], [5.098, 5.347, 1.609], [4.434, 8.038, 11.948], [0.548, 2.288, 4.76], [3.532, 11.233, 4.306], [13.478, 5.598, 3.679], [9.562, 9.512, 0.189]]}}, "run_times": ["melt and quench on a learned NEP in LAMMPS, and an anneal on PET-MAD-S 1.6, 6 runs (97 to 103 atoms): 1,006 to 2,099 s each on 4 vCPUs (AMD EPYC).", "r²SCAN+rVV10 relaxation in VASP, 6 runs (97 to 103 atoms): 560 to 1,173 s each on 16 vCPUs (AMD EPYC, Intel Xeon).", "r²SCAN response to a field in VASP (97 atoms): 3,000 s on 16 vCPUs (AMD EPYC).", "r²SCAN+rVV10 force constants in VASP (97 atoms): 620 s on 16 vCPUs (AMD EPYC).", "r²SCAN+rVV10 elastic constants in VASP, 6 runs (97 to 103 atoms): 805 to 1,610 s each on 16 vCPUs (AMD EPYC).", "HSE06 levels in VASP, 4 runs (97 to 103 atoms): 193 to 342 s each on 16 vCPUs (AMD EPYC).", "r²SCAN optical spectrum in VASP, 4 runs (97 to 103 atoms): 444 to 645 s each on 16 vCPUs (AMD EPYC, Intel Xeon).", "r²SCAN response to a field in VASP, with no result, 3 runs: 51 to 4,902 s each on 16 vCPUs (AMD EPYC, Intel Xeon)."]}